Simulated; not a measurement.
{"formula": "Ba6IrPt2Au", "space_group": "R3", "property": "Mössbauer parameters", "of": {"nucleus": "193Ir"}, "method": {"name": "r²SCAN", "program": "dft", "known_error": "These runs use the DFT code's usual PAW data, as the ground state did."}, "notes": ["The hyperfine field rests on the calculated magnetic order, leaves out its orbital and dipolar parts, which can be as large, and isn't given as a value. It has hardly been tested at this nucleus, and may be several times off.", "Spin–orbit coupling is left out, which can move the gradients at and beside Ir, Pt and Au. In our tests it moved some heavy elements' by next to nothing, and Bi's in Bi₂Se₃ by over half.", "The gradients are those of the magnetic state, whose order, uneven filling of the orbitals or slight distortion can give a site a gradient or an asymmetry that the structure's symmetry forbids."], "caution": "The crystal's structure or ground state is in some doubt; see the notes after the results.", "structure": {"cell": {"a": 7.836, "c": 22.261}, "sites": [["Ba", "9b", 0.0011, 0.3394, 0], ["Ba", "9b", 0.0162, 0.7033, 0.1737], ["Ir", "3a", 0, 0, 0.2597], ["Pt", "3a", 0, 0, 0.0787], ["Pt", "3a", 0, 0, 0.585], ["Au", "3a", 0, 0, 0.7614]], "relaxed_in": "r²SCAN", "starting_structure": "a calculated one from the Alexandria database"}, "values": {"sites": {"Ir": {"isomer_shift_mm_per_s": 2.94, "quadrupole_splitting_mm_per_s": -0.7, "Vzz_1e21_V_per_m2": -4.51, "asymmetry": 0, "Vzz_axis": "along c", "contact_hyperfine_field_T": null}}}, "ground_state": {"method": "r²SCAN", "program": "dft", "energy_above_hull_meV_per_atom": 83, "magnetic_order": "ferromagnetic", "kind_of_order_is_decided_in_this_method": false}, "notes_on_the_results": {"notes": ["The parameters are for atoms at rest. Velocities are for the γ ray of 73 keV. The splitting has the sign of eQVzz, for the ground level's tabulated quadrupole moment Q of +751 mb (Stone, IAEA, INDC(NDS)-0833, 2021).", "At Ir the calculation gives a contact hyperfine field of +19.9 T, counted as positive along the crystal's net spin moment.", "By Löwdin's projections in the DFT code, Ir's d orbitals hold 8.38 electrons, and dxy + dx²−y² − (dxz + dyz)/2 − dz² is +0.01, with z along the axis of Vzz. These counts move charge from anions to cations, so they compare only between sites with like neighbours, and to about 0.03 electron. A positive imbalance makes Vzz more positive, but uneven p orbitals, which aren't counted, often outweigh it.", "The isomer shift is against Ir metal, from the density at the nucleus by a straight line that is fitted to the measured shifts of 7 sites. So few sites make the known error itself unsure, and five of them are complex ions, which we calculated in salts of our own choice.", "The remaining notes are on the crystal's structure and ground state.", "The magnetic order is undecided, since no order with opposed spins was tried. DFT often gives a metal weak moments that the real one lacks, so this one's may not be real."]}, "run_times": {"this_property": ["r²SCAN single point with electric field gradients (10 atoms, 11×11×11 k-mesh, spin-polarised): 6.2 min on 16 vCPUs (Intel Xeon).", "r²SCAN single point with electric field gradients on a coarser k-mesh as a check (10 atoms, 448 k-points, spin-polarised): 3.1 min on 16 vCPUs (Intel Xeon).", "r²SCAN single point (10 atoms, 245 k-points, spin-polarised): 86 s on 16 vCPUs (AMD EPYC).", "Together these used 2.9 vCPU-hours."]}}